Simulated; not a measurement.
{"what": "The passage of one NH₃ molecule from the gas through hexagonal bilayer SiO₂ with no defect.", "series": ["Gases through hexagonal bilayer SiO₂ with no defect (the gas changes)", "NH₃ through openings in hexagonal bilayer SiO₂ (the opening changes)", "NH₃ through sheets with no defect (the sheet changes)"], "method": "Plane-wave PAW DFT in VASP 6.6.1, with Gaussian smearing of 0.01 eV, and a correction of the energy for the cell's dipole. Structures, and every value that names no other method, are from r²SCAN+rVV10 on Γ alone, at its own lattice constant. Structures, paths and vibrations are on quicker settings (450 eV, coarser grids and softer datasets), and the values under energies are single points at 500 eV. At each minimum and top the next lower total moment was tried too. So was the next higher, if the free guest and the empty sheet have that much, if moments were opposed, or if the gap for turning a spin was under 1.2 eV. Where a low-lying state had two or more unpaired electrons on separate atoms, one start with those opposed was tried as well. The values of HSE06+D3(BJ), rev-vdW-DF2, RPBE+D3(0) are single points at those structures, from r²SCAN+rVV10's lowest spin state and any of another total within 0.4 eV, and not their own minima or saddles. D3 is added by the library dftd3, with no three-body term. The periodic cell is neutral, with one guest, and the sheet free-standing, with no substrate or field. Spin is collinear, with no spin–orbit coupling. Energies are static, with no zero-point or thermal terms, except where they say so.", "search": "The learned potential PET-MAD-S 1.6 proposed the structures. It relaxed the gas from 36 random places and turns within the sheet, each at a fixed height and within 2.8 Å of the cell's middle, and from ten above it. From 3 of the lowest of those in which the gas and the sheet stayed whole, it pulled the gas out to both sides, which gave 3 whole ways through. r²SCAN+rVV10 followed the lowest from end to end, by our own optimiser: each image was relaxed across the path, with a spring to its proposed place, and the saddles of any highest humps were then converged with no spring. A saddle's order was tested only in the gas's own vibrations. Minima were relaxed in r²SCAN+rVV10 with every atom free and the cell fixed. No way was tried on which the gas comes out in pieces or changes atoms with the sheet, and reactions weren't searched for, so a lower route or minimum may exist.", "lab_check": "This kind missed four of its five marks against measurements, in r²SCAN+rVV10, one of them only for want of two rates. The barriers out of bilayer silica's cage for Ar, Kr and Xe are 1% under, 11% over and 22% over those that we infer from release temperatures on Ru (Zhong et al., Adv. Funct. Mater. 29, 1806583), so their rise from Ar to Xe is 57% too steep. Ten wells on graphene are 19% deeper in all than values scaled from graphite's, and neon's twice as deep. Three wells' heights are within 4%. Of twelve measured limits on rates through perfect sheets, ten are met, and for two we have no rate. We found no measured barrier for a known vacancy, boundary or hole, so those are unchecked.", "known_errors": "The search can miss a lower path or minimum. Eight random cases were searched again, harder and from another seed: seven gave the same within 2 meV, and one a top 16% higher. In cells 1.8 times as large, three cases on graphene and h-BN had tops and wells within 7%. The other functionals are at the main one's lattice constant, so part of their spread is strain. In graphene and h-BN, RPBE gains about 0.8 eV for each Å by which the sheet's bonds lengthen in all, which can be most of a low barrier, and rev-vdW-DF2 a third of that. On the chalcogenides that turns the relaxations' noise into up to 0.01 eV, or all of helium's well. ", "definitions": "Energies count from the free, relaxed gas and the empty sheet, unless they say otherwise. The path runs from above the sheet to below it. A height is that of the gas's centre of mass over the sheet's middle plane, as that lies about the opening. A well is a minimum in which the gas is whole, and none of its atoms lies within 1.2 times their covalent radii's sum of one of the sheet's. A minimum that fails that test counts as bonded, but for a noble gas's. The energy that is simply called the well's is that of the lowest before the path's first hump, or where the faces are alike, of any deeper one after its last, whose mirror image would come first. One within the opening is any between the first and last humps, and can lie outside the sheet. The contacts are the shortest, and the tightest for the atoms' covalent radii, and needn't be whole shells. An element's widening is the mean move, away from the gas and within the sheet's plane, of its atom that is nearest to the gas and any up to 0.3 Å further. A tilt is the angle of the line from its N to the mean of its H from the upward normal.", "empty_sheet": {"cell": "Si28O56", "lattice_constant_A": 5.261, "faces_are_alike": true, "widest_straight_channel_radius_to_the_nuclei_A": 2.61, "cell_moment_muB": 0, "gap_between_the_cells_levels_at_Γ_eV": {"r²SCAN+rVV10": 6.09, "HSE06+D3(BJ)": 7.34}}, "free_gas": {"bonds_A": ["N–H 1.015", "N–H 1.015", "N–H 1.015"], "moment_muB": 0}, "energies": {"top_over_the_free_gas_eV": {"r²SCAN+rVV10": 0.78, "HSE06+D3(BJ)": 0.9, "rev-vdW-DF2": 0.9, "RPBE+D3(0)": 1.01}, "well_over_the_free_gas_eV": {"r²SCAN+rVV10": -0.172, "HSE06+D3(BJ)": -0.14, "rev-vdW-DF2": -0.131, "RPBE+D3(0)": -0.122}, "well_within_the_opening_over_the_free_gas_eV": {"r²SCAN+rVV10": -0.193, "HSE06+D3(BJ)": -0.026, "rev-vdW-DF2": -0.035, "RPBE+D3(0)": -0.031}, "top_over_the_well_eV": {"r²SCAN+rVV10": 0.95, "HSE06+D3(BJ)": 1.04, "rev-vdW-DF2": 1.03, "RPBE+D3(0)": 1.13}, "top_over_the_well_within_the_opening_eV": {"r²SCAN+rVV10": 0.97, "HSE06+D3(BJ)": 0.92, "rev-vdW-DF2": 0.93, "RPBE+D3(0)": 1.04}}, "agreement": {"top_over_the_free_gas": "The 4 functionals span 0.23 eV (29% of r²SCAN+rVV10's value), and agree on the sign.", "well_over_the_free_gas": "The 4 functionals span 0.050 eV (29% of r²SCAN+rVV10's value), and agree on the sign."}, "the_gas's_vibrations_per_cm": {"about": "Harmonic, with the sheet held still, and negative where imaginary. Those under about 100 are within the noise.", "free": [1038, 1662, 1664, 3454, 3580, 3582], "at_the_top": [95, 208, 284, 361, 513, 1160, 1666, 1701, 3529, 3625, 3649], "along_the_path": -175}, "what_zero_point_energy_would_add_to_the_top_eV": 0.112, "rates": {"about": "Passages a second through one opening, from the gas at 1 bar, by harmonic transition-state theory with no tunnelling: the prefactor times exp(−top/kT). The prefactor has the ideal gas's free energy, and its vibrations and zero-point energy, free and at the top, with the sheet held still and soft or imaginary modes taken as at least 50 cm⁻¹. It counts one saddle, however many alike there are, and assumes that the opening is empty, so it's rough, by a factor of ten or more. A method whose rate would exceed that at which the gas arrives at the channel is left out.", "at_25_C": {"the_gas's_entropy_J_per_mol_K": 192, "log10_of_arrivals_per_s": 8.9, "log10_of_the_prefactor_per_s": 3.5, "log10_of_the_rate_per_s": {"r²SCAN+rVV10": -9.7, "HSE06+D3(BJ)": -11.7, "rev-vdW-DF2": -11.7, "RPBE+D3(0)": -13.6}, "spread_in_decades": 3.9}, "at_400_C": {"the_gas's_entropy_J_per_mol_K": 225, "log10_of_arrivals_per_s": 8.7, "log10_of_the_prefactor_per_s": 4.5, "log10_of_the_rate_per_s": {"r²SCAN+rVV10": -1.3, "HSE06+D3(BJ)": -2.2, "rev-vdW-DF2": -2.2, "RPBE+D3(0)": -3.0}, "spread_in_decades": 1.7}}, "well_before_the_top": {"height_A": 4.02, "tilt_degrees": 9, "own_bonds_A": ["N–H 1.016", "N–H 1.016", "N–H 1.016"], "closest_contacts_A": ["H to O 2.70", "H to O 2.74", "N to O 3.17", "N to O 3.19", "N to O 3.19", "N to O 3.22"], "bader_charge_e": 0.01, "largest_move_of_a_sheet_atom_A": 0.02, "cell_moment_muB": 0, "gap_between_the_cells_levels_at_Γ_eV": {"r²SCAN+rVV10": 4.4, "HSE06+D3(BJ)": 5.55}}, "well_within_the_opening": {"height_A": -0.32, "tilt_degrees": 103, "own_bonds_A": ["N–H 1.013", "N–H 1.013", "N–H 1.019"], "closest_contacts_A": ["H to O 2.22", "H to Si 2.69", "H to O 2.31", "H to Si 2.77", "H to Si 2.77", "N to Si 3.18"], "bader_charge_e": 0.0, "widening_A": {"O": 0.04, "Si": 0.01}, "largest_move_of_a_sheet_atom_A": 0.13, "cell_moment_muB": 0, "gap_between_the_cells_levels_at_Γ_eV": {"r²SCAN+rVV10": 5.52, "HSE06+D3(BJ)": 6.65}}, "top_of_the_path": {"height_A": 2.11, "tilt_degrees": 60, "own_bonds_A": ["N–H 1.009", "N–H 1.009", "N–H 1.008"], "closest_contacts_A": ["N to Si 2.88", "N to Si 2.93", "H to Si 2.53", "H to O 2.08", "H to Si 2.54", "H to Si 2.55"], "bader_charge_e": 0.01, "widening_A": {"Si": 0.03, "O": 0.07}, "largest_move_of_a_sheet_atom_A": 0.22, "cell_moment_muB": 0, "gap_between_the_cells_levels_at_Γ_eV": {"r²SCAN+rVV10": 4.98, "HSE06+D3(BJ)": 6.13}, "energy_of_deforming_the_sheet_alone_eV": 0.29}, "path": {"about": "In r²SCAN+rVV10 on the quicker settings, with the smearing's entropy. Here energies count from the first image, in which the gas is already near the sheet, at about -0.05 eV from the free gas. The images include the saddles that were climbed. The others are only roughly relaxed, on springs, and can lie a few per cent over those. Of two humps that mirror each other only one was climbed. ", "images_height_A": [5.74, 5.14, 4.54, 4.03, 3.51, 2.91, 2.31, 2.11, 1.23, 0.87, 0.36, 0.07, -0.3, -0.87, -1.22, -1.87, -2.33, -2.88, -3.46, -3.98, -4.55, -5.14, -5.74], "images_eV": [0.0, -0.04, -0.09, -0.11, -0.07, 0.21, 0.68, 0.84, 0.45, 0.13, -0.13, -0.09, -0.13, 0.07, 0.44, 0.78, 0.75, 0.24, -0.05, -0.11, -0.09, -0.04, 0.0], "images_tilt_degrees": [53, 53, 51, 26, 3, 5, 19, 60, 62, 69, 79, 97, 105, 105, 118, 118, 150, 175, 177, 151, 133, 132, 132], "saddles": [{"height_A": 2.11, "eV": 0.84}]}, "structures": {"about": "Cartesian positions in Å, from r²SCAN+rVV10, of the guest and then of 24 of the sheet's atoms about its way.", "cell": [[13.154, 4.557, 0.0], [-10.523, 9.113, 0.0], [0.0, 0.0, 18.0]], "empty": ["Si 0.00 3.04 1.61", "O 0.00 3.04 0.00", "Si 0.00 3.04 -1.61", "Si 2.63 1.52 1.61", "O 2.63 1.52 0.00", "Si 2.63 1.52 -1.61", "O 1.33 2.30 2.15", "O 1.30 2.26 -2.15", "O 2.61 0.00 2.15", "O 2.65 0.00 -2.15", "O -1.30 2.26 2.15", "O -1.33 2.30 -2.15", "Si 0.00 -3.04 1.61", "O 0.00 -3.04 0.00", "Si 0.00 -3.04 -1.61", "O -1.30 -2.26 2.15", "O -1.33 -2.30 -2.15", "O -2.65 0.00 2.15", "O -2.61 0.00 -2.15", "Si 2.63 -1.52 1.61", "O 2.63 -1.52 0.00", "Si 2.63 -1.52 -1.61", "O 1.33 -2.30 2.15", "O 1.30 -2.26 -2.15"], "well_before_the_top": ["N 0.01 0.00 3.95", "H 0.62 -0.74 4.28", "H 0.43 0.87 4.24", "H -0.86 -0.09 4.48", "Si 0.00 3.04 1.61", "O 0.00 3.03 0.00", "Si 0.00 3.04 -1.61", "Si 2.63 1.52 1.61", "O 2.63 1.52 0.00", "Si 2.63 1.52 -1.61", "O 1.33 2.31 2.15", "O 1.31 2.27 -2.15", "O 2.62 0.00 2.15", "O 2.64 0.00 -2.15", "O -1.31 2.28 2.15", "O -1.32 2.29 -2.15", "Si 0.00 -3.04 1.61", "O 0.00 -3.03 0.00", "Si 0.00 -3.04 -1.61", "O -1.32 -2.28 2.15", "O -1.32 -2.28 -2.15", "O -2.68 0.00 2.15", "O -2.62 0.00 -2.15", "Si 2.63 -1.52 1.61", "O 2.63 -1.52 0.00", "Si 2.63 -1.52 -1.61", "O 1.34 -2.31 2.15", "O 1.31 -2.27 -2.15"], "well_within_the_opening": ["N 0.11 -0.11 -0.30", "H -0.82 -0.30 0.06", "H 0.37 0.80 0.06", "H -0.01 0.01 -1.31", "Si 0.00 3.05 1.62", "O 0.00 3.07 0.00", "Si 0.00 3.05 -1.62", "Si 2.64 1.52 1.61", "O 2.67 1.56 0.00", "Si 2.64 1.52 -1.61", "O 1.29 2.25 2.13", "O 1.32 2.29 -2.13", "O 2.66 0.00 2.13", "O 2.61 0.00 -2.13", "O -1.33 2.30 2.13", "O -1.31 2.26 -2.14", "Si 0.01 -3.05 1.60", "O -0.01 -3.13 0.00", "Si 0.01 -3.05 -1.61", "O -1.32 -2.30 2.13", "O -1.29 -2.24 -2.13", "O -2.60 0.00 2.13", "O -2.66 0.00 -2.14", "Si 2.64 -1.53 1.60", "O 2.75 -1.57 0.00", "Si 2.64 -1.53 -1.60", "O 1.31 -2.26 2.12", "O 1.35 -2.33 -2.13"], "top_of_the_path": ["N 0.20 -0.03 2.08", "H 0.01 -0.80 2.71", "H 0.13 0.79 2.67", "H -0.60 0.02 1.46", "Si 0.00 3.07 1.60", "O -0.01 3.05 -0.01", "Si 0.00 3.04 -1.62", "Si 2.64 1.52 1.63", "O 2.61 1.51 0.02", "Si 2.63 1.52 -1.59", "O 1.36 2.39 2.15", "O 1.32 2.29 -2.14", "O 2.83 0.01 2.20", "O 2.62 0.00 -2.14", "O -1.33 2.30 2.13", "O -1.31 2.27 -2.15", "Si 0.02 -3.08 1.61", "O 0.01 -3.06 0.00", "Si 0.00 -3.04 -1.61", "O -1.32 -2.33 2.14", "O -1.31 -2.28 -2.15", "O -2.69 -0.01 2.14", "O -2.63 -0.01 -2.14", "Si 2.63 -1.50 1.64", "O 2.61 -1.49 0.02", "Si 2.62 -1.51 -1.59", "O 1.38 -2.40 2.16", "O 1.32 -2.28 -2.14"]}, "run_times": ["r²SCAN+rVV10 relaxations of the perfect sheet's unit in VASP, at eight lattice constants (12 atoms): 2,775 s on 8 vCPUs (AMD EPYC).", "r²SCAN+rVV10 relaxation in VASP, with any trials of other spin states, 5 runs (84 to 88 atoms): 562 to 2,414 s each on 16 vCPUs (AMD EPYC, Intel Xeon).", "r²SCAN+rVV10 relaxation in VASP, with any trials of other spin states (4 atoms): 164 s on 8 vCPUs (AMD EPYC).", "a search for resting places and paths, by the learned potential PET-MAD-S 1.6 (88 atoms): 2,437 s on 8 vCPUs (AMD EPYC).", "r²SCAN+rVV10 relaxation of one image across its path, in VASP, 23 runs (88 atoms): 222 to 1,244 s each on 16 vCPUs (AMD EPYC, Intel Xeon).", "r²SCAN+rVV10 search for a saddle in VASP, with the guest's vibrations and any trials of other spin states there (88 atoms): 2,624 s on 16 vCPUs (AMD EPYC).", "single points in VASP, with any trials of other spin states, by r²SCAN+rVV10, rev-vdW-DF2, RPBE+D3(0), 4 runs (84 to 88 atoms): 644 to 1,561 s each on 16 vCPUs (AMD EPYC).", "single points in VASP, with any trials of other spin states, by r²SCAN+rVV10, HSE06+D3(BJ), 4 runs (84 to 88 atoms): 429 to 652 s each on 32 vCPUs (AMD EPYC, Intel Xeon).", "single points in VASP, with any trials of other spin states, by r²SCAN+rVV10 (84 atoms): 378 s on 16 vCPUs (AMD EPYC).", "the guest's vibrations by finite differences, in r²SCAN+rVV10, in VASP (4 atoms): 1,007 s on 8 vCPUs (AMD EPYC).", "single points in VASP, with any trials of other spin states, by r²SCAN+rVV10, rev-vdW-DF2, RPBE+D3(0) (4 atoms): 242 s on 8 vCPUs (AMD EPYC).", "single points in VASP, with any trials of other spin states, by r²SCAN+rVV10, HSE06+D3(BJ) (4 atoms): 131 s on 8 vCPUs (AMD EPYC).", "single points in VASP, with any trials of other spin states, by r²SCAN+rVV10 (4 atoms): 69 s on 8 vCPUs (AMD EPYC)."]}